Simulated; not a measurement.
{"formula": "AgPS2", "space_group": "R-3", "property": "refractive index and optical absorption", "method": {"name": "r²SCAN by independent particles, moved to HSE06's gap, without excitons, local fields, phonons or spin–orbit coupling", "program": "dft", "known_error": "In our tests on 54 crystals with direct gaps over 1.2 eV, it missed the refractive index measured below the gap by 3% on average, while Abbe numbers were about a quarter too high, and absorption near the edge was often only half the measured."}, "notes": ["Local fields, which are strong in a molecule or a molecular ion, would lower the index most along its bonds, and can halve the birefringence.", "The onsets share the error of HSE06's gap. In our tests on 80 compounds of Cu or Ag, HSE06 missed the measured gap by 0.35 eV on average, and was usually too narrow.", "Coordinates of k are in the reciprocal axes of the conventional cell.", "The remaining notes are on the crystal's structure and ground state.", "r²SCAN puts Cu's and Ag's filled d levels too high, so such a compound's gap is typically 0.6 to 1.1 eV too narrow, and can close."], "caution": "The crystal's structure or ground state is in some doubt; see the notes after the results.", "values": {"refractive_index_at_long_wavelengths": 2.62, "electronic_permittivity": 6.89, "refractive_index_at_589_nm": 2.83, "refractive_index_at_589_nm_by_polarisation": {"across c": 2.96, "along c": 2.53}, "birefringence_at_long_wavelengths": 0.347, "birefringence_at_589_nm": 0.428, "abbe_number": 9.2, "onset_of_direct_absorption_at_1_per_μm_eV": 2.86, "onset_above_band_gap_eV": 0.15, "onset_of_direct_absorption_at_10_per_μm_eV": 3.26, "direct_absorption_at_589_nm_per_μm": 0, "efficiency_of_an_ideal_solar_cell_0.5_μm_thick_by_direct_absorption_percent": 6.0}, "structure": {"cell": {"a": 13.562, "c": 9.632}, "sites": [["Ag", "18f", 0.0061, 0.4163, 0.3172], ["P", "18f", 0.0421, 0.16, 0.2864], ["S", "18f", 0.0296, 0.444, 0.8322], ["S", "18f", 0.041, 0.1576, 0.8182]], "relaxed_in": "r²SCAN", "starting_structure": "a guess, made by putting other elements into another crystal's structure, and relaxing or resizing it with learned potentials"}, "ground_state": {"method": "r²SCAN", "program": "dft", "energy_above_hull_meV_per_atom": 68, "magnetic_order": "none"}, "notes_on_the_results": {"notes": ["Every transition is moved up by 0.69 eV, which makes the least direct gap 2.82 eV, as in HSE06. The band gap in HSE06 is 2.71 eV, and without phonons nothing is absorbed between the two.", "The transition across r²SCAN's least direct gap, at a point near k = (0.07, 0.87, 0), is weak: its Kane energy 2|p|²/m is 0.09 eV, as a mean over polarisations (0.09 across c and 0.10 along c). The first transition at that point whose mean Kane energy is 1 eV or more lies 1.17 eV higher.", "The polarisations' onsets lie close together: their spread, from where one reaches 1 per μm to where all do, is 0.01 eV.", "Up to 10 eV, the mean ε₂, smoothed by 0.1 eV, has peaks of 9.9 at 4.3 eV and 7.4 at 7.8 eV.", "Sunlight (AM1.5G) offers 3.9 mA/cm² above the band gap of 2.71 eV, of which a film 500 nm thick on a mirror, with no reflection at its front, absorbs 2.7 by direct transitions. With only the radiative loss of a perfect absorber with that gap, a film's efficiency would be 6.0%.", "The remaining notes are on the crystal's structure and ground state.", "Learned potentials relaxed some other structures of this formula and put them higher, and DFT didn't calculate them, so one may still be lower."]}, "run_times": {"this_property": ["HSE06 single point with band energies (24 atoms, 3×3×3 k-mesh, bands at 5 k-points): 41 s on 16 vCPUs (Intel Xeon).", "r²SCAN single point with independent-particle optics (24 atoms, 28 k-points, 205 bands, k·p interpolation between the k-points): 93 s on 4 vCPUs (Intel Xeon).", "r²SCAN single point with independent-particle optics (24 atoms, 28 k-points, 1 k-point for the optics, 40 empty bands): 33 s on 4 vCPUs (Intel Xeon).", "Together these used 19 vCPU-minutes."]}}